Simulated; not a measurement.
{"formula": "NbCoRhIr", "space_group": "Pmmm", "property": "magnetic ground state among collinear orders", "method": {"name": "r²SCAN", "program": "dft", "known_error": "On metals of V to Ni other than oxides and halides in our tests, it told rightly whether a magnet has a net moment or is an antiferromagnet in 82 of 96, made strong magnets' net moments 14% too large on average, and gave moments to 13 of 22 that have no magnetic order. Its competing phases and elements may have used any of our builds. Put on one zero, their energies agreed within 0.13 meV per atom in nine of ten, but about one magnetic run in fifty ended in another state."}, "notes": ["The moments are spins alone, and a site's is that within a sphere whose radius is about 0.4 of its atom's shortest bond.", "The values with spin–orbit coupling rest on a further run, with no atom moved and the spins started along c. All the others leave it out.", "r²SCAN puts the magnetic metals Cr, Fe and Co too low in energy beside many of their compounds, so one that has been made can seem unstable, most of all where that element is among its competing phases.", "Plain r²SCAN's moments in the antiferromagnetic metals that we tested were about right where the measured ones are large, but 1 to 2 μB too high where those are about 2 μB or less. Plain r²SCAN also gives moments, small or large, to many metals that have no magnetic order."], "caution": "Some of these results are doubtful; see the notes after them.", "structure": {"cell": {"a": 3.721, "b": 3.905, "c": 3.855}, "sites": [["Nb", "1a", 0, 0, 0], ["Co", "1g", 0, 0.5, 0.5], ["Rh", "1d", 0.5, 0, 0.5], ["Ir", "1f", 0.5, 0.5, 0]], "relaxed_in": "r²SCAN", "starting_structure": "a calculated one from the Alexandria database"}, "values": {"magnetic_order": "antiferromagnetic", "kind_of_order_is_decided_in_this_method": true, "net_moment_μB_per_formula_unit": 0.0, "site_moments_μB": {"Co": [1.62, -1.62]}, "with_spin_orbit": {"sizes_of_spin_moments_μB": {"Co": 1.62}}, "without_it_on_the_same_k_points": {"sizes_of_spin_moments_μB": {"Co": 1.63}}, "list_of_orders": [{"order": "the ground state's order (spins opposed in none of the Co–Co pairs at 3.73 Å, all at 3.84 Å and all at 3.92 Å)", "energy_meV_per_magnetic_atom": -35}, {"order": "spins opposed in none of the Co–Co pairs at 3.73 Å, none at 3.84 Å and all at 3.92 Å", "energy_meV_per_magnetic_atom": -2.2}, {"order": "parallel spins", "energy_meV_per_magnetic_atom": 0}, {"order": "spins opposed in all of the Co–Co pairs at 3.73 Å, all at 3.84 Å and none at 3.92 Å", "energy_meV_per_magnetic_atom": 2.1}]}, "ground_state": {"method": "r²SCAN", "program": "dft", "energy_above_hull_meV_per_atom": 22}, "notes_on_the_results": {"notes": ["By their coarse meshes of k-points, the list's energies can be several meV off.", "Spins are parallel out to 3.72 Å, and opposed in all of the Co–Co pairs at 3.85 Å and in all at 3.90 Å. The spins form alternating (011) layers, 2.7 Å apart.", "This is the lowest state found from nine collinear starts. The list's distances and energies, per Co, are from rougher runs with fewer k-points, on the structure relaxed from parallel spins. With the two compared states relaxed and with the full k-points, this state lies 35 meV per Co below parallel spins. The list leaves out further states, from +3.0 up."]}}